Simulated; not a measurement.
{"formula": "CsCdBr3", "space_group": "Pm-3m", "property": "phonon spectrum", "method": {"name": "harmonic phonons by finite displacements in r²SCAN+rVV10", "program": "Our DFT code for the forces and phonopy 4.13 for the interpolation, with our own scripts for the force constants and sums", "known_error": "In our tests of r²SCAN, 11 of 136 crystals with a measured structure had an imaginary mode, and in 7 crystals whose lowest mode was at 20i to 73i cm⁻¹, VASP's lay within 9 cm⁻¹ of it."}, "notes": ["The LO–TO splitting is from Born charges and ε∞ found by perturbation theory in our DFT code with r²SCAN.", "The optical frequencies at Γ are without the shift of the longitudinal modes.", "The zone's boundary is listed only where a wave doubles the cell.", "A negative frequency is an imaginary one.", "The remaining notes are on the crystal's structure and ground state.", "A real form can lie above another if it is made at high pressure or temperature. DFT can also misrank two forms, as r²SCAN puts rutile above anatase, and hcp Co above bcc.", "The gap of a halide in r²SCAN+rVV10 is typically 25 to 35% too narrow, by our tests."], "caution": "Some of these results are doubtful; see the notes after them.", "values": {"has_imaginary_modes": null, "highest_frequency_cm-1": 194, "optical_frequencies_at_gamma_cm-1": [41, 41, 41, 52, 52, 52, 58, 58, 58, 163, 163, 163], "highest_longitudinal_frequency_at_gamma_cm-1": 192, "frequencies_at_zone_boundary_cm-1": {"R": [-5, -5, -5, 44, 44, 44, 79, 79, 79, 83, 83, 126, 126, 126, 190], "M": [8, 43, 46, 46, 49, 58, 58, 60, 60, 81, 84, 123, 123, 162, 177], "X": [38, 38, 38, 38, 54, 54, 55, 55, 61, 61, 69, 123, 160, 163, 163]}, "dispersion_cm-1": {"(ζ, 0, 0)": {"ζ = 0": [0, 0, 0, 41, 41, 42, 52, 52, 52, 58, 58, 85, 163, 163, 192], "ζ = 1/8*": [12, 12, 23, 42, 42, 52, 53, 53, 53, 58, 58, 85, 163, 163, 190], "ζ = 1/4": [23, 23, 38, 42, 42, 53, 53, 54, 59, 59, 70, 89, 163, 163, 181], "ζ = 3/8*": [32, 32, 41, 41, 49, 53, 53, 55, 60, 60, 71, 110, 163, 163, 169], "ζ = 1/2": [38, 38, 38, 38, 54, 54, 55, 55, 61, 61, 69, 123, 160, 163, 163]}, "(ζ, ζ, 0)": {"ζ = 0": [0, 0, 0, 41, 41, 42, 52, 52, 52, 58, 58, 85, 163, 163, 192], "ζ = 1/8*": [17, 18, 31, 42, 50, 52, 53, 53, 56, 58, 58, 85, 157, 163, 192], "ζ = 1/4": [26, 32, 44, 45, 45, 55, 56, 58, 58, 73, 82, 93, 138, 163, 188], "ζ = 3/8*": [21, 41, 44, 47, 48, 57, 58, 58, 59, 79, 96, 113, 120, 162, 182], "ζ = 1/2": [8, 43, 46, 46, 49, 58, 58, 60, 60, 81, 84, 123, 123, 162, 177]}, "(ζ, ζ, ζ)": {"ζ = 0": [0, 0, 0, 41, 41, 42, 52, 52, 52, 58, 58, 85, 163, 163, 192], "ζ = 1/8*": [21, 21, 36, 49, 52, 52, 53, 55, 55, 60, 60, 85, 156, 156, 194], "ζ = 1/4": [30, 30, 38, 47, 47, 47, 69, 69, 73, 84, 84, 95, 137, 137, 194], "ζ = 3/8*": [20, 22, 22, 44, 44, 46, 77, 77, 78, 96, 96, 116, 120, 120, 192], "ζ = 1/2": [-5, -5, -5, 44, 44, 44, 79, 79, 79, 83, 83, 126, 126, 126, 190]}}, "density_of_states": {"bin_width_cm-1": 10, "percent_of_modes": [0, 2, 5, 8, 21, 13, 9, 10, 4, 4, 1, 3, 5, 2, 2, 3, 2, 1, 4, 2], "percent_imaginary": "<0.1"}, "mean_frequency_cm-1": null, "zero_point_energy_meV_per_atom": null, "vibrational_entropy_J_per_K_mol_atoms": null, "isochoric_heat_capacity_J_per_K_mol_atoms": null}, "structure": {"cell": {"a": 5.494}, "sites": [["Cs", "1a", 0, 0, 0], ["Cd", "1b", 0.5, 0.5, 0.5], ["Br", "3c", 0, 0.5, 0.5]], "relaxed_in": "r²SCAN+rVV10", "starting_structure": "a calculated one from the Materials Project"}, "ground_state": {"method": "r²SCAN+rVV10", "program": "our DFT code", "energy_above_hull_meV_per_atom": 18, "magnetic_order": "none"}, "notes_on_the_results": {"notes": ["The force constants are from frozen waves at 10 distinct wavevectors, on a superlattice that is at least 21 Å across. One more wave was calculated, where the interpolation was imaginary.", "It isn't settled whether any mode is imaginary. The lowest calculated mode is 5i cm⁻¹ at R. That mode's stiffness is within the calculation's noise of zero. It has 100% of its kinetic energy on Br. Br moves furthest.", "The sums over the modes don't count as values, since they need every mode to be real, which is in doubt. With every imaginary mode taken as a real one of the same size, the sums over the zone give a mean frequency of 78 cm⁻¹, a zero-point energy of 14.5 meV per atom, and at 298 K an entropy of 53.7 and a heat capacity of 24.6 J/(K·mol of atoms).", "The dispersion's lines are in the reciprocal axes of the conventional cell, and run from Γ up to the wave that doubles the primitive cell. A point with * is interpolated, which is least sure for the lowest branches, and can make a real mode imaginary. At ζ = 0 the longitudinal modes have their shift for that direction. Here the interpolation may well make the lowest modes too soft.", "The remaining notes are on the crystal's structure and ground state.", "The crystal lies 18 meV per atom above another structure of this formula, one from the Materials Project in space group P6_3/mmc."]}, "run_times": {"this_property": ["Our DFT code, r²SCAN+rVV10 single point, 6 runs (5 atoms): from 8 s to 18 s (both of those: 128 k-points) on 4 vCPUs, summing to 87 s.", "Our DFT code, r²SCAN+rVV10 single point, 22 runs: from 7 s (10 atoms, 64 k-points) to 42 s (40 atoms, 25 k-points) on 16 vCPUs, summing to 5.6 min.", "Our DFT code, r²SCAN DFPT permittivity and Born charges with their ground state (5 atoms, 5×5×5 k-mesh, further k-points of its own for the field's response): 23 s on 4 vCPUs (Intel Xeon).", "phonopy, phonon spectrum and thermal properties from given force constants (5 atoms): 1 s on 4 vCPUs (AMD EPYC).", "phonopy, phonon density of states from given force constants (5 atoms): 3 s on 4 vCPUs (AMD EPYC).", "phonopy, phonon dispersion from given force constants (5 atoms): 2 s on 4 vCPUs (AMD EPYC).", "Together these used 97 vCPU-minutes."]}}